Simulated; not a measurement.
{"material": "amorphous Al₀.₆Mg₀.₄O₁.₃ on Si", "family": "amorphous insulators on silicon, germanium and other cubic channels", "design": {"channel": "Si", "host": "Al", "guest": "Mg", "share": 0.4, "nitrogen": 0}, "what": "one periodic stack of amorphous Al₀.₆Mg₀.₄O₁.₃ and Si(001), with two interfaces", "formula": "Al36Mg24O94Si88", "method": "A stack is periodic, with two abrupt interfaces on Si(001), and has no native oxide, interlayer, hydrogen or fixed charge. The insulator has just enough extra anions to take the electrons of the faces' cut bonds. The insulator was melted and quenched between the faces by the learned potential PET-MAD, with every mass set to 25 u, under restraints that keep the channel whole, its back bonds free of anions, the anions apart and the film unpolarised. Then r²SCAN relaxed it for up to about eight steps at one k-point, with the channel's inner planes held, and lined up the two sides by the potentials at their atoms. The insulator's edges are medians over 6 cells of the glass alone, which PET-MAD quenched and r²SCAN relaxed. They are from PBE0 with 1/ε∞ of exact exchange, in one snapshot of PET-MAD's zero-point and 300 K vibrations. The channel's edges are HSE06's at r²SCAN's lattice, with the valence edge raised as spin–orbit coupling raises r²SCAN's. The code is our DFT code, but for the channel's lattice and spin–orbit shift and the glass's ε∞, which are VASP's.", "check_against_measurements": {"summary": "This method failed its check, against internal photoemission from one group on 12 channels and photoemission from seven groups on silicon. Between channels, a change in the insulator's conduction edge over the channel's valence edge was 0.68 eV off (root mean square), where 0.5 was allowed and predicting no change gives 0.70. A change of insulator was 0.69 eV off for electrons, against 0.64, and 0.87 for holes, against 0.92. Without silica, both were about twice as far off as predicting no change. Against internal photoemission, the conduction edges of insulators other than silica lay 0.5 eV too low on silicon, on average, and 0.5 eV too high on germanium. Barriers for holes were 0.7 eV too high on average, and Al₂O₃'s and HfO₂'s on silicon 0.9 to 2.3 eV too high. Nine of the alloy channels weren't compared, SiGe among them. The channel's gap, which the barrier for electrons subtracts, is unchecked, as are the density, the permittivity and the bonds.", "properties": {}}, "caveats": ["The potential feels no long-range field, and it sets where the ions near the interface end up, and so the interface's dipole. Melting eight pairs again in r²SCAN moved their mean barriers by up to 0.7 eV, and the standard errors leave that out.", "A stack has a gap if r²SCAN gives it over 0.3 eV at its one k-point. The others are averaged in, and the mean is unsound if they are the majority.", "By our own rule, a cell is partly crystallised if its cations' strongest Bragg peak is over half a perfect crystal's. Glassy ones have 0.15 to 0.4 of it, and some lie between.", "The hybrid's gaps of these glasses can miss those of real films by about 2 eV either way. Silica's is 9.9 eV against a measured 8.9 (Afanas'ev and Stesmans, 2000)."], "why_null": "On silicon, melts by this potential put the conduction edges of Al₂O₃, AlN and ZrO₂ 0.9 to 1.7 eV below those from internal photoemission, so such melts' barriers are left null where the cations are mostly Al or mostly Zr.", "against_photoemission": "This very pair wasn't compared. In the check's Al₂O₃ on Si, the insulator's conduction edge over the channel's valence edge is 1.37 eV below the median of 4 series of measurements (whose values span 0.6 eV), and the barrier for holes is 1.87 eV above the median of 6 series of measurements (whose values span 1.0 eV). This design may miss by another amount.", "this_stack": {"electron_barrier_ev": null, "hole_barrier_ev": null, "r2scan_gap_at_one_k_point_ev": 1.122}, "mean_of_all_stacks": {"electron_barrier_ev": null, "hole_barrier_ev": null, "percent_with_a_gap": 90.0}, "partly_crystallised": false, "strongest_bragg_peak_of_the_cations": 0.231, "mean_atom_of_the_channel_faces": {"bonds_to_insulator_anions": 2.0, "bonds_to_insulator_cations": 0.062, "bonds_along_the_face": 0.0, "share_with_under_four_bonds": 0.0}, "largest_force_left_ev_angstrom": 0.084, "quench_ps": 13.8, "structure_from_learned_potential": {"lattice_angstrom": [[10.88, 0.0, 0.0], [0.0, 10.88, 0.0], [0.0, 0.0, 31.355]], "sites_fractional": [["Si", 0.9969, 0.9738, 0.426], ["Si", 0.2683, 0.2807, 0.4391], ["Si", 0.0219, 0.5251, 0.4344], ["Si", 0.2286, 0.7303, 0.4353], ["Si", 0.5322, 0.0109, 0.4421], ["Si", 0.734, 0.2228, 0.4348], ["Si", 0.4862, 0.4716, 0.4339], ["Si", 0.7837, 0.782, 0.4394], ["Si", 0.1285, 0.3792, 0.3918], ["Si", 0.375, 0.1197, 0.3994], ["Si", 0.1278, 0.8584, 0.3852], ["Si", 0.3763, 0.6209, 0.3934], ["Si", 0.621, 0.3607, 0.39], ["Si", 0.8775, 0.1216, 0.39], ["Si", 0.6311, 0.8747, 0.3939], ["Si", 0.8737, 0.6283, 0.3928], ["Si", 0.0017, 0.2518, 0.3482], ["Si", 0.2525, 0.0005, 0.3494], ["Si", 0.9945, 0.7433, 0.3447], ["Si", 0.2528, 0.5018, 0.3473], ["Si", 0.4927, 0.2402, 0.3482], ["Si", 0.7492, 0.9992, 0.3471], ["Si", 0.5015, 0.7494, 0.3499], ["Si", 0.7473, 0.4978, 0.3492], ["Si", 0.125, 0.125, 0.3036], ["Si", 0.375, 0.375, 0.3036], ["Si", 0.125, 0.625, 0.3036], ["Si", 0.375, 0.875, 0.3036], ["Si", 0.625, 0.125, 0.3036], ["Si", 0.875, 0.375, 0.3036], ["Si", 0.625, 0.625, 0.3036], ["Si", 0.875, 0.875, 0.3036], ["Si", 0.0, 0.0, 0.2602], ["Si", 0.25, 0.25, 0.2602], ["Si", 0.0, 0.5, 0.2602], ["Si", 0.25, 0.75, 0.2602], ["Si", 0.5, 0.0, 0.2602], ["Si", 0.75, 0.25, 0.2602], ["Si", 0.5, 0.5, 0.2602], ["Si", 0.75, 0.75, 0.2602], ["Si", 0.125, 0.375, 0.2169], ["Si", 0.375, 0.125, 0.2169], ["Si", 0.125, 0.875, 0.2169], ["Si", 0.375, 0.625, 0.2169], ["Si", 0.625, 0.375, 0.2169], ["Si", 0.875, 0.125, 0.2169], ["Si", 0.625, 0.875, 0.2169], ["Si", 0.875, 0.625, 0.2169], ["Si", 0.0, 0.25, 0.1735], ["Si", 0.25, 0.0, 0.1735], ["Si", 0.0, 0.75, 0.1735], ["Si", 0.25, 0.5, 0.1735], ["Si", 0.5, 0.25, 0.1735], ["Si", 0.75, 0.0, 0.1735], ["Si", 0.5, 0.75, 0.1735], ["Si", 0.75, 0.5, 0.1735], ["Si", 0.125, 0.125, 0.1301], ["Si", 0.375, 0.375, 0.1301], ["Si", 0.125, 0.625, 0.1301], ["Si", 0.375, 0.875, 0.1301], ["Si", 0.625, 0.125, 0.1301], ["Si", 0.875, 0.375, 0.1301], ["Si", 0.625, 0.625, 0.1301], ["Si", 0.875, 0.875, 0.1301], ["Si", 0.9997, 0.0027, 0.0866], ["Si", 0.2466, 0.2497, 0.0851], ["Si", 0.9977, 0.5058, 0.0852], ["Si", 0.2468, 0.757, 0.084], ["Si", 0.4984, 0.0037, 0.0849], ["Si", 0.7404, 0.2556, 0.0868], ["Si", 0.4906, 0.5101, 0.0885], ["Si", 0.7531, 0.7494, 0.0876], ["Si", 0.1179, 0.3755, 0.0414], ["Si", 0.3741, 0.1305, 0.0391], ["Si", 0.1269, 0.8905, 0.0395], ["Si", 0.3774, 0.6337, 0.0412], ["Si", 0.6161, 0.3942, 0.0456], ["Si", 0.8671, 0.1249, 0.0455], ["Si", 0.6352, 0.8788, 0.0454], ["Si", 0.8741, 0.634, 0.0402], ["Si", 0.9451, 0.2859, 0.0057], ["Si", 0.2257, 0.0385, 0.9918], ["Si", 0.9863, 0.7768, 0.9984], ["Si", 0.2722, 0.4782, 0.0022], ["Si", 0.4887, 0.2808, 0.0011], ["Si", 0.7774, 0.9782, 0.9988], ["Si", 0.5281, 0.7494, 0.0008], ["Si", 0.7368, 0.5137, 0.9979], ["O", 0.4267, 0.8859, 0.7641], ["O", 0.5341, 0.5274, 0.7079], ["Al", 0.0449, 0.7181, 0.7915], ["O", 0.103, 0.4301, 0.7341], ["Al", 0.7218, 0.0535, 0.8972], ["O", 0.7584, 0.2115, 0.8882], ["Mg", 0.8767, 0.6681, 0.7277], ["Al", 0.3714, 0.0874, 0.5704], ["O", 0.0834, 0.5613, 0.88], ["O", 0.1659, 0.9374, 0.7524], ["O", 0.5116, 0.5664, 0.8983], ["Al", 0.7303, 0.8011, 0.8611], ["O", 0.7306, 0.5819, 0.7644], ["O", 0.1272, 0.6235, 0.4499], ["O", 0.7165, 0.0283, 0.9542], ["O", 0.6069, 0.905, 0.6581], ["O", 0.4692, 0.7046, 0.6292], ["Mg", 0.4655, 0.334, 0.6076], ["Mg", 0.763, 0.4724, 0.4811], ["O", 0.809, 0.5901, 0.6107], ["Al", 0.5296, 0.9248, 0.7179], ["O", 0.2673, 0.0826, 0.8622], ["Mg", 0.3708, 0.8597, 0.5218], ["O", 0.5585, 0.7531, 0.7175], ["O", 0.1147, 0.3647, 0.8115], ["Al", 0.8087, 0.5565, 0.817], ["O", 0.8296, 0.3825, 0.0046], ["O", 0.5817, 0.5225, 0.4694], ["O", 0.0975, 0.3705, 0.5669], ["Al", 0.5786, 0.6269, 0.7528], ["Mg", 0.1335, 0.1835, 0.8412], ["O", 0.3042, 0.4985, 0.5874], ["Al", 0.7187, 0.164, 0.6119], ["O", 0.7816, 0.3163, 0.5993], ["Mg", 0.1594, 0.5864, 0.7024], ["O", 0.137, 0.1505, 0.9758], ["O", 0.6563, 0.8363, 0.8114], ["O", 0.3116, 0.674, 0.7046], ["O", 0.9934, 0.7548, 0.6499], ["O", 0.6062, 0.3058, 0.7354], ["O", 0.1114, 0.2928, 0.8915], ["Al", 0.9803, 0.9517, 0.8517], ["Mg", 0.8115, 0.7127, 0.5555], ["Mg", 0.744, 0.2976, 0.9444], ["Al", 0.5522, 0.8412, 0.6081], ["O", 0.4445, 0.6924, 0.5421], ["O", 0.3848, 0.384, 0.9812], ["Al", 0.0536, 0.1925, 0.9292], ["Al", 0.2471, 0.7722, 0.8537], ["O", 0.3991, 0.8438, 0.85], ["Al", 0.1442, 0.0975, 0.5046], ["O", 0.3167, 0.4355, 0.8642], ["O", 0.5646, 0.0329, 0.8887], ["Mg", 0.034, 0.8599, 0.7005], ["Al", 0.7394, 0.2866, 0.8396], ["O", 0.0594, 0.7093, 0.7345], ["O", 0.9539, 0.4663, 0.476], ["O", 0.2622, 0.0322, 0.5339], ["Al", 0.9672, 0.1094, 0.67], ["Al", 0.438, 0.5956, 0.5854], ["O", 0.6227, 0.6449, 0.9789], ["Mg", 0.2645, 0.3468, 0.5383], ["Mg", 0.3757, 0.4702, 0.9213], ["O", 0.6736, 0.0005, 0.7321], ["Mg", 0.5967, 0.6553, 0.512], ["O", 0.9383, 0.0837, 0.7284], ["O", 0.0492, 0.6303, 0.5844], ["O", 0.9365, 0.8629, 0.5649], ["Al", 0.0701, 0.0637, 0.7617], ["Mg", 0.7852, 0.1735, 0.7422], ["O", 0.1925, 0.2524, 0.4864], ["O", 0.8918, 0.8854, 0.4488], ["O", 0.2013, 0.7114, 0.8049], ["O", 0.9543, 0.5788, 0.7914], ["O", 0.5123, 0.9506, 0.4894], ["Al", 0.9217, 0.0255, 0.5635], ["O", 0.9251, 0.2485, 0.9548], ["Mg", 0.9673, 0.2971, 0.4976], ["Mg", 0.7884, 0.9077, 0.7736], ["O", 0.7333, 0.4863, 0.9436], ["O", 0.0474, 0.7185, 0.9564], ["Mg", 0.4531, 0.7618, 0.9082], ["Al", 0.5674, 0.2397, 0.7877], ["Al", 0.7204, 0.4733, 0.5865], ["Al", 0.4662, 0.3752, 0.7154], ["Al", 0.4577, 0.666, 0.6833], ["O", 0.1814, 0.8753, 0.6005], ["O", 0.4746, 0.9584, 0.5758], ["O", 0.7931, 0.2913, 0.4762], ["Al", 0.1424, 0.5027, 0.5957], ["O", 0.1242, 0.8703, 0.8673], ["O", 0.4266, 0.0437, 0.702], ["O", 0.0935, 0.0322, 0.4588], ["O", 0.3617, 0.3865, 0.7569], ["O", 0.8785, 0.5269, 0.689], ["O", 0.8821, 0.8789, 0.9839], ["O", 0.6363, 0.1187, 0.4524], ["Al", 0.2127, 0.3386, 0.7642], ["O", 0.0114, 0.0896, 0.6078], ["O", 0.0805, 0.4997, 0.6512], ["O", 0.0381, 0.0563, 0.8993], ["O", 0.7395, 0.7401, 0.4864], ["O", 0.5931, 0.3595, 0.8271], ["O", 0.2256, 0.5231, 0.9551], ["O", 0.2757, 0.9816, 0.946], ["O", 0.2797, 0.8035, 0.4745], ["Al", 0.7459, 0.9462, 0.6838], ["Al", 0.1447, 0.6348, 0.9242], ["O", 0.3747, 0.3813, 0.4562], ["Al", 0.9866, 0.3975, 0.6941], ["O", 0.8416, 0.8414, 0.7131], ["O", 0.8853, 0.3427, 0.7407], ["O", 0.451, 0.1359, 0.7944], ["Al", 0.4296, 0.1425, 0.6589], ["O", 0.6627, 0.8063, 0.5696], ["O", 0.7634, 0.6371, 0.861], ["O", 0.7626, 0.0672, 0.5684], ["Mg", 0.4336, 0.0507, 0.8488], ["Mg", 0.7357, 0.4377, 0.7223], ["Mg", 0.267, 0.7901, 0.7517], ["O", 0.278, 0.7072, 0.9034], ["O", 0.3935, 0.2441, 0.5604], ["O", 0.4092, 0.3037, 0.6699], ["Al", 0.1625, 0.0158, 0.6241], ["O", 0.474, 0.8434, 0.9649], ["O", 0.9862, 0.2686, 0.6621], ["O", 0.492, 0.6415, 0.7988], ["O", 0.5625, 0.174, 0.6262], ["O", 0.9972, 0.1361, 0.5285], ["O", 0.0116, 0.0724, 0.8142], ["O", 0.637, 0.7743, 0.9047], ["O", 0.8491, 0.3991, 0.8239], ["O", 0.0962, 0.0099, 0.6747], ["Mg", 0.3289, 0.0557, 0.7564], ["Al", 0.1899, 0.9919, 0.8987], ["O", 0.9359, 0.8307, 0.8084], ["O", 0.1872, 0.1801, 0.7617], ["O", 0.3055, 0.0965, 0.6237], ["Al", 0.9447, 0.6028, 0.6385], ["Al", 0.4966, 0.8053, 0.8074], ["Mg", 0.6329, 0.9621, 0.5376], ["Al", 0.1572, 0.4277, 0.8653], ["Mg", 0.4703, 0.4929, 0.8396], ["Al", 0.976, 0.4126, 0.7838], ["O", 0.8198, 0.9401, 0.8713], ["O", 0.557, 0.4822, 0.5962], ["O", 0.7348, 0.5423, 0.5364], ["O", 0.8029, 0.0818, 0.6572], ["Al", 0.0509, 0.7894, 0.5967], ["O", 0.5663, 0.2214, 0.962], ["Mg", 0.5234, 0.0215, 0.9497], ["Al", 0.6568, 0.614, 0.9176], ["Mg", 0.9776, 0.2734, 0.5985], ["O", 0.7181, 0.1761, 0.7991]]}, "structure_after_r2scan": {"lattice_angstrom": [[10.88, 0.0, 0.0], [0.0, 10.88, 0.0], [0.0, 0.0, 31.355]], "sites_fractional": [["Si", 0.9978, 0.9742, 0.4241], ["Si", 0.2733, 0.2797, 0.437], ["Si", 0.0246, 0.5195, 0.4335], ["Si", 0.2285, 0.7261, 0.4358], ["Si", 0.5303, 0.0073, 0.44], ["Si", 0.7319, 0.217, 0.4319], ["Si", 0.4911, 0.469, 0.4319], ["Si", 0.7817, 0.7885, 0.4392], ["Si", 0.1316, 0.3776, 0.3905], ["Si", 0.3745, 0.1167, 0.3987], ["Si", 0.1295, 0.8553, 0.3855], ["Si", 0.3784, 0.6207, 0.3941], ["Si", 0.6227, 0.3584, 0.388], ["Si", 0.8787, 0.1205, 0.3882], ["Si", 0.6307, 0.8739, 0.3924], ["Si", 0.8732, 0.6276, 0.3947], ["Si", 0.0025, 0.252, 0.3473], ["Si", 0.2512, 0.9989, 0.3488], ["Si", 0.9936, 0.7425, 0.3452], ["Si", 0.2549, 0.5032, 0.3469], ["Si", 0.4916, 0.2383, 0.3473], ["Si", 0.7487, 0.9984, 0.3462], ["Si", 0.5011, 0.7483, 0.3492], ["Si", 0.7485, 0.4987, 0.349], ["Si", 0.125, 0.125, 0.3036], ["Si", 0.375, 0.375, 0.3036], ["Si", 0.125, 0.625, 0.3036], ["Si", 0.375, 0.875, 0.3036], ["Si", 0.625, 0.125, 0.3036], ["Si", 0.875, 0.375, 0.3036], ["Si", 0.625, 0.625, 0.3036], ["Si", 0.875, 0.875, 0.3036], ["Si", 0.0, 0.0, 0.2602], ["Si", 0.25, 0.25, 0.2602], ["Si", 0.0, 0.5, 0.2602], ["Si", 0.25, 0.75, 0.2602], ["Si", 0.5, 0.0, 0.2602], ["Si", 0.75, 0.25, 0.2602], ["Si", 0.5, 0.5, 0.2602], ["Si", 0.75, 0.75, 0.2602], ["Si", 0.125, 0.375, 0.2169], ["Si", 0.375, 0.125, 0.2169], ["Si", 0.125, 0.875, 0.2169], ["Si", 0.375, 0.625, 0.2169], ["Si", 0.625, 0.375, 0.2169], ["Si", 0.875, 0.125, 0.2169], ["Si", 0.625, 0.875, 0.2169], ["Si", 0.875, 0.625, 0.2169], ["Si", 0.0, 0.25, 0.1735], ["Si", 0.25, 0.0, 0.1735], ["Si", 0.0, 0.75, 0.1735], ["Si", 0.25, 0.5, 0.1735], ["Si", 0.5, 0.25, 0.1735], ["Si", 0.75, 0.0, 0.1735], ["Si", 0.5, 0.75, 0.1735], ["Si", 0.75, 0.5, 0.1735], ["Si", 0.125, 0.125, 0.1301], ["Si", 0.375, 0.375, 0.1301], ["Si", 0.125, 0.625, 0.1301], ["Si", 0.375, 0.875, 0.1301], ["Si", 0.625, 0.125, 0.1301], ["Si", 0.875, 0.375, 0.1301], ["Si", 0.625, 0.625, 0.1301], ["Si", 0.875, 0.875, 0.1301], ["Si", 0.0011, 0.0001, 0.0871], ["Si", 0.2475, 0.2487, 0.085], ["Si", 0.9994, 0.5043, 0.0852], ["Si", 0.2471, 0.7558, 0.0846], ["Si", 0.4993, 0.0035, 0.0851], ["Si", 0.743, 0.2527, 0.0869], ["Si", 0.4909, 0.5104, 0.0881], ["Si", 0.7533, 0.7495, 0.0873], ["Si", 0.1221, 0.3757, 0.0411], ["Si", 0.3736, 0.1269, 0.0387], ["Si", 0.1267, 0.8871, 0.04], ["Si", 0.377, 0.6363, 0.0407], ["Si", 0.6163, 0.3893, 0.0467], ["Si", 0.8714, 0.1225, 0.0455], ["Si", 0.6374, 0.882, 0.045], ["Si", 0.8766, 0.633, 0.0405], ["Si", 0.9555, 0.279, 0.0052], ["Si", 0.2236, 0.0324, 0.9922], ["Si", 0.9898, 0.7731, 0.998], ["Si", 0.2757, 0.4788, 0.0018], ["Si", 0.4898, 0.2778, 0.0017], ["Si", 0.7846, 0.977, 0.9981], ["Si", 0.5263, 0.7553, 0.0009], ["Si", 0.7475, 0.5001, 0.0009], ["O", 0.4356, 0.8828, 0.7622], ["O", 0.5422, 0.5224, 0.7062], ["Al", 0.0539, 0.7135, 0.789], ["O", 0.1122, 0.4219, 0.7331], ["Al", 0.7301, 0.049, 0.8954], ["O", 0.7635, 0.2085, 0.8869], ["Mg", 0.8889, 0.6634, 0.7239], ["Al", 0.3853, 0.0817, 0.5679], ["O", 0.0952, 0.5597, 0.8782], ["O", 0.1758, 0.9337, 0.7499], ["O", 0.5164, 0.5572, 0.8991], ["Al", 0.7372, 0.7926, 0.8598], ["O", 0.7408, 0.575, 0.7614], ["O", 0.1267, 0.6193, 0.4501], ["O", 0.7286, 0.032, 0.9532], ["O", 0.614, 0.903, 0.6577], ["O", 0.4822, 0.7007, 0.6283], ["Mg", 0.4746, 0.3329, 0.6048], ["Mg", 0.7686, 0.4588, 0.4789], ["O", 0.8331, 0.5749, 0.606], ["Al", 0.5398, 0.9214, 0.7161], ["O", 0.274, 0.075, 0.8637], ["Mg", 0.3772, 0.8521, 0.5212], ["O", 0.5689, 0.7484, 0.7167], ["O", 0.1244, 0.359, 0.8102], ["Al", 0.8209, 0.5518, 0.8134], ["O", 0.8385, 0.3745, 0.0061], ["O", 0.5897, 0.5179, 0.4671], ["O", 0.1227, 0.362, 0.5693], ["Al", 0.5886, 0.621, 0.7514], ["Mg", 0.1413, 0.1764, 0.8412], ["O", 0.3278, 0.4914, 0.5909], ["Al", 0.7296, 0.1541, 0.6074], ["O", 0.7945, 0.3055, 0.5939], ["Mg", 0.173, 0.5784, 0.7028], ["O", 0.1379, 0.1468, 0.9755], ["O", 0.6628, 0.8337, 0.8103], ["O", 0.3223, 0.6703, 0.7032], ["O", 0.0033, 0.7487, 0.6475], ["O", 0.6163, 0.3011, 0.7339], ["O", 0.1191, 0.2898, 0.8907], ["Al", 0.9857, 0.9457, 0.8483], ["Mg", 0.8218, 0.7063, 0.5565], ["Mg", 0.7481, 0.2897, 0.9443], ["Al", 0.5622, 0.8392, 0.6078], ["O", 0.456, 0.6853, 0.5406], ["O", 0.3875, 0.3819, 0.9816], ["Al", 0.0588, 0.1896, 0.928], ["Al", 0.2531, 0.7686, 0.8522], ["O", 0.4059, 0.84, 0.8478], ["Al", 0.1537, 0.0926, 0.5025], ["O", 0.3249, 0.4286, 0.863], ["O", 0.5719, 0.0271, 0.8887], ["Mg", 0.045, 0.8553, 0.698], ["Al", 0.7483, 0.2838, 0.838], ["O", 0.0715, 0.7047, 0.732], ["O", 0.9595, 0.4498, 0.4737], ["O", 0.2713, 0.0296, 0.5323], ["Al", 0.9771, 0.1048, 0.6673], ["Al", 0.4567, 0.5917, 0.585], ["O", 0.6146, 0.6472, 0.9799], ["Mg", 0.2751, 0.3353, 0.5359], ["Mg", 0.3791, 0.4631, 0.9208], ["O", 0.6846, 0.9964, 0.7307], ["Mg", 0.6059, 0.648, 0.5099], ["O", 0.9484, 0.0811, 0.7259], ["O", 0.0747, 0.6218, 0.5845], ["O", 0.9517, 0.853, 0.5627], ["Al", 0.0796, 0.0595, 0.7594], ["Mg", 0.7956, 0.1686, 0.7414], ["O", 0.1999, 0.2479, 0.4841], ["O", 0.8925, 0.8894, 0.4483], ["O", 0.2102, 0.7089, 0.803], ["O", 0.9659, 0.5724, 0.7875], ["O", 0.5124, 0.9453, 0.487], ["Al", 0.9334, 0.0159, 0.5615], ["O", 0.9316, 0.2486, 0.9537], ["Mg", 0.9696, 0.2729, 0.4874], ["Mg", 0.7955, 0.8992, 0.7715], ["O", 0.7353, 0.4829, 0.9469], ["O", 0.0523, 0.7145, 0.9561], ["Mg", 0.4587, 0.7691, 0.907], ["Al", 0.5758, 0.2353, 0.7864], ["Al", 0.7375, 0.464, 0.5825], ["Al", 0.4765, 0.3693, 0.7132], ["Al", 0.4685, 0.6619, 0.6822], ["O", 0.1958, 0.8695, 0.5995], ["O", 0.4846, 0.9493, 0.5732], ["O", 0.7924, 0.2796, 0.4742], ["Al", 0.166, 0.4939, 0.5973], ["O", 0.1272, 0.8648, 0.8656], ["O", 0.438, 0.0415, 0.7002], ["O", 0.0931, 0.0407, 0.4558], ["O", 0.3705, 0.3796, 0.7542], ["O", 0.8911, 0.5203, 0.6862], ["O", 0.8859, 0.8754, 0.9827], ["O", 0.6338, 0.1153, 0.4497], ["Al", 0.2227, 0.3321, 0.7631], ["O", 0.0233, 0.082, 0.6051], ["O", 0.0973, 0.4929, 0.6516], ["O", 0.0415, 0.0553, 0.8969], ["O", 0.7293, 0.7652, 0.4874], ["O", 0.6019, 0.3561, 0.8254], ["O", 0.2309, 0.5215, 0.9541], ["O", 0.2646, 0.9671, 0.9472], ["O", 0.2752, 0.799, 0.476], ["Al", 0.7561, 0.9422, 0.6822], ["Al", 0.1514, 0.6343, 0.9232], ["O", 0.3797, 0.3795, 0.4545], ["Al", 0.9982, 0.3906, 0.6918], ["O", 0.8516, 0.8368, 0.7112], ["O", 0.895, 0.337, 0.7383], ["O", 0.4587, 0.1321, 0.7938], ["Al", 0.4434, 0.1381, 0.6563], ["O", 0.6761, 0.797, 0.5722], ["O", 0.7839, 0.6397, 0.8553], ["O", 0.7737, 0.0536, 0.5648], ["Mg", 0.4405, 0.0472, 0.8485], ["Mg", 0.7471, 0.4326, 0.7195], ["Mg", 0.2764, 0.7867, 0.7496], ["O", 0.2849, 0.7085, 0.9025], ["O", 0.4072, 0.2384, 0.5577], ["O", 0.4234, 0.299, 0.6671], ["Al", 0.1751, 0.0111, 0.6221], ["O", 0.4804, 0.8504, 0.9637], ["O", 0.9946, 0.2638, 0.6589], ["O", 0.502, 0.6371, 0.7974], ["O", 0.5749, 0.1675, 0.6228], ["O", 0.0067, 0.1307, 0.5268], ["O", 0.0208, 0.0682, 0.812], ["O", 0.6438, 0.7632, 0.9035], ["O", 0.8592, 0.3938, 0.8212], ["O", 0.1063, 0.0059, 0.6723], ["Mg", 0.3391, 0.0514, 0.7544], ["Al", 0.1899, 0.9844, 0.8985], ["O", 0.9463, 0.8288, 0.8044], ["O", 0.1976, 0.1745, 0.7601], ["O", 0.3188, 0.0912, 0.6213], ["Al", 0.9638, 0.5943, 0.6359], ["Al", 0.5046, 0.8013, 0.8054], ["Mg", 0.6485, 0.9363, 0.5319], ["Al", 0.165, 0.4239, 0.8639], ["Mg", 0.4807, 0.4897, 0.8398], ["Al", 0.987, 0.4063, 0.7812], ["O", 0.8259, 0.9345, 0.8691], ["O", 0.5761, 0.4773, 0.5938], ["O", 0.7467, 0.5407, 0.5325], ["O", 0.814, 0.0741, 0.6537], ["Al", 0.0671, 0.7813, 0.595], ["O", 0.5669, 0.2196, 0.9619], ["Mg", 0.5365, 0.0277, 0.9504], ["Al", 0.6493, 0.6103, 0.9246], ["Mg", 0.9917, 0.2654, 0.5942], ["O", 0.7264, 0.172, 0.798]]}, "definitions": "The barrier for holes is the channel's valence edge less the insulator's, and that for electrons is the insulator's conduction edge less the channel's. By our own rule, the glass's valence edge passes over one filled level for every 20 anions, which in oxides usually puts it 0.2 to 0.7 eV under the highest, and with nitrogen can put it further. Its conduction edge passes over up to as many empty levels that are spread over fewer than ten atoms.", "run_times": ["r²SCAN and HSE06 on the channel's crystal in our DFT code (8 atoms): 26 s on 16 vCPUs (Intel Xeon).", "melt, quench and vibrations of the glass with PET-MAD, 6 runs (131 atoms): 1,795 to 3,274 s each on 4 vCPUs (AMD EPYC, Intel Xeon).", "r²SCAN relaxation of the glass in our DFT code, 6 runs (131 atoms): 74 to 202 s each on 16 vCPUs (AMD EPYC, Intel Xeon).", "levels of the glass in our DFT code, once with HSE06 and twice with dielectric-dependent PBE0, 6 runs (131 atoms): 227 to 406 s each on 16 vCPUs (AMD EPYC).", "melt and quench of the insulator on the channel with PET-MAD, 10 runs (242 atoms): 695 to 1,437 s each on 16 vCPUs (AMD EPYC, Intel Xeon).", "r²SCAN relaxation of the stack in our DFT code, 10 runs (242 atoms): 74 to 176 s each on 16 vCPUs (AMD EPYC)."]}